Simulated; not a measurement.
{"formula": "Sr2MoO5", "space_group": "C2/m", "property": "band gap under pressure", "method": {"name": "r²SCAN, from cells of slightly less and more volume with the shape and atoms relaxed, at 0 K", "program": "dft", "known_error": "In our tests of r²SCAN on nine mostly stiff crystals without moments, the gap's dE/d ln V was on average 1.0 eV from the measured one and its dE/dP 7 meV per GPa, though a soft crystal's error per GPa can be many times that."}, "notes": ["The remaining notes are on the crystal's structure and ground state.", "The gap in r²SCAN is typically 20 to 30% too narrow, by our tests."], "caution": "Some of these results are doubtful; see the notes after them.", "structure": {"cell": {"a": 12.804, "b": 6.068, "c": 7.464, "beta": 108.53}, "sites": [["Sr", "4i", 0.015, 0, 0.7727], ["Sr", "4i", 0.3548, 0, 0.9029], ["Mo", "4i", 0.3154, 0, 0.3677], ["O", "4g", 0, 0.2458, 0], ["O", "4i", 0.1859, 0, 0.4019], ["O", "4i", 0.4146, 0, 0.5932], ["O", "8j", 0.1757, 0.2664, 0.7727]], "relaxed_in": "r²SCAN", "starting_structure": "a calculated one from the Open Quantum Materials Database"}, "values": {"gap_slope_with_pressure_meV_per_GPa": -161, "gap_slope_with_log_volume_eV": 4.84, "least_direct_gap_slope_with_log_volume_eV": 4.84, "hydrostatic_bulk_modulus_GPa": 30.0}, "ground_state": {"method": "r²SCAN", "program": "dft", "energy_above_hull_meV_per_atom": 93, "band_gap_eV": 2.65, "magnetic_order": "none"}, "notes_on_the_results": {"notes": ["With 2% less and more volume (steps of 0.02 in ln V), and the shape and atoms relaxed, the pressure changes by +0.69 and −0.51 GPa, which is a bulk modulus of 30.0 GPa. Each 1% of volume changes a by 0.00%, b by 0.37% and c by 0.15%, and the angles too.", "The r²SCAN gap changes by −97 meV when squeezed and by +96 meV when stretched, so dE/d ln V is 4.84 eV and dE/dP is −161.2 meV per GPa.", "The gap stays direct, so the least direct gap has nearly the same slope.", "In this method a strain lowers the structure's energy, so it is mechanically unstable, and these results are for it with its symmetry kept."]}, "run_times": {"this_property": ["r²SCAN relaxation in a fixed cell, 9 runs (16 atoms, 135 k-points): from 15 s (4 steps) to 28 s (6 steps) on 16 vCPUs (AMD EPYC), summing to 3.1 min.", "r²SCAN single point with band energies, 3 runs (16 atoms, 36 k-points, bands at 51 k-points): 9 to 11 s each on 16 vCPUs (AMD EPYC), summing to 29 s.", "Together these used 57 vCPU-minutes."]}}